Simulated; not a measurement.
{"formula": "Tl3PaPu2Se6", "space_group": "C2/m", "property": "magnetic ground state among collinear orders", "method": {"name": "r²SCAN+rVV10", "program": "dft", "known_error": "On compounds of Ce, Yb and the actinides in our tests, it told rightly whether a magnet has a net moment or is an antiferromagnet in 29 of 41, and gave moments to 30 of 43 that have no magnetic order."}, "notes": ["The moments are spins alone, and a site's is that within a sphere whose radius is about 0.4 of its atom's shortest bond.", "A label such as Se1 counts that element's sites, in the structure's order.", "The values with spin–orbit coupling rest on a further run, with no atom moved and the spins started along c. All the others leave it out. A small change in an actinide's spin doesn't show that the coupling matters little.", "The polarisation is averaged over about 0.1 eV.", "One compound that might be among its lowest competing phases, PaPu₂Se₅ (structure by analogy, space group Pnma, with 32 atoms in its primitive cell), went uncalculated, so the energy above the hull may be too low.", "Few compounds of Pa have been made, so a missing competing phase is likelier than usual.", "A partly filled 5f shell has several states in r²SCAN, and a calculation can end in one that is up to 0.1 eV per atom above the lowest, with another gap and another ranking of the magnetic orders.", "The moments on protactinium and plutonium are the spins alone, without the orbital moment, which opposes the spin and is usually as large or larger. The real moments on protactinium and plutonium, and their order, may be quite different, or they may vanish. With five 5f electrons plutonium's real moment is about 1 μB at most, and with six it is zero, so a larger spin here doesn't mean a larger real moment.", "r²SCAN+rVV10 can give a metal moments that are too large, or that the real one lacks, and can choose the wrong order."], "caution": "Some of these results are doubtful; see the notes after them.", "structure": {"cell": {"a": 7.353, "b": 12.802, "c": 8.037, "beta": 107.91}, "sites": [["Tl", "2a", 0, 0, 0], ["Tl", "4g", 0, 0.3311, 0], ["Pa", "2d", 0, 0.5, 0.5], ["Pu", "4h", 0, 0.1665, 0.5], ["Se", "4i", 0.2451, 0, 0.7108], ["Se", "8j", 0.2314, 0.338, 0.7091]], "relaxed_in": "r²SCAN+rVV10", "starting_structure": "a calculated one from the Alexandria database"}, "values": {"magnetic_order": "ferromagnetic", "kind_of_order_is_decided_in_this_method": true, "net_moment_μB_per_formula_unit": 12.0, "magnetisation_T": 0.39, "site_moments_μB": {"Pa": 1.07, "Pu": 5.09, "Se1": -0.05, "Se2": -0.05}, "spin_polarisation_at_fermi_level_percent": 100, "whole_band_gap_of_the_insulating_spin_eV": 2.16, "with_spin_orbit": {"sizes_of_spin_moments_μB": {"Pa": 0.97, "Pu": 4.87}, "net_spin_moment_μB_per_formula_unit": 11.58}, "without_it_on_the_same_k_points": {"sizes_of_spin_moments_μB": {"Pa": 1.07, "Pu": 5.09}, "net_spin_moment_μB_per_formula_unit": 12.0}, "list_of_orders": [{"order": "spins opposed in none of the Pu–Pu pairs at 4.24 Å, none of the Pa–Pu pairs at 4.25 Å and all of the Pa–Pa pairs at 8.03 Å", "energy_meV_per_magnetic_atom": -1.1}, {"order": "parallel spins", "energy_meV_per_magnetic_atom": 0}, {"order": "spins opposed in none of the Pu–Pu pairs at 4.24 Å, half of the Pa–Pu pairs at 4.25 Å and all of the Pa–Pa pairs at 8.03 Å", "energy_meV_per_magnetic_atom": 15.6}, {"order": "spins opposed in all of the Pu–Pu pairs at 4.24 Å, 2/3 of the Pa–Pu pairs at 4.25 Å and all of the Pa–Pa pairs at 8.03 Å", "energy_meV_per_magnetic_atom": 17.0}]}, "ground_state": {"method": "r²SCAN+rVV10", "program": "dft", "energy_above_hull_meV_per_atom": 23}, "notes_on_the_results": {"notes": ["By their coarse meshes of k-points, the list's energies can be several meV off.", "This is the lowest state found from 18 collinear starts. The list's distances and energies, per Pa or Pu atom, are from rougher runs with fewer k-points, on the structure relaxed from parallel spins. With the two compared states relaxed and with the full k-points, the best other state lies 4.9 meV per Pa or Pu atom higher. The list leaves out further states, from +16.8 up.", "It is a half-metal, with its gap in the minority spin. r²SCAN puts the filled 5f levels of protactinium and plutonium too high and the empty ones too low, which can close a gap, and then makes its magnetic order and spin polarisation unreliable."]}}